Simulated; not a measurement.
{"formula": "MgFeAl4", "space_group": "Pmma", "property": "electric field gradients and quadrupole couplings", "method": {"name": "r²SCAN", "program": "dft", "known_error": "In our tests on 74 crystals, none a known magnet or with a U, 83 quadrupole couplings lay typically 10% from the measured ones, but small ones can be far off, and in four salts with nearly degenerate d orbitals Fe's Mössbauer splittings were mostly 1.6 to 3 times too large."}, "notes": ["The gradients are for atoms at rest. Vzz is the tensor's principal value of largest size. A coupling is the size of eQVzz/h, for the isotope's tabulated quadrupole moment Q (Stone, IAEA, INDC(NDS)-0833, 2021). A site's number counts its element's sites in the structure's order.", "The gradients are those of the magnetic state, whose order, uneven filling of the orbitals or slight distortion can give a site a gradient or an asymmetry that the structure's symmetry forbids. Where it makes a site's atoms differ, the largest is given. An NQR line leaves out the hyperfine field of that order, which would split it.", "The remaining notes are on the crystal's structure and ground state.", "r²SCAN puts the magnetic metals Cr, Fe and Co too low in energy beside many of their compounds, so one that has been made can seem unstable, most of all where that element is among its competing phases.", "r²SCAN can give a metal moments that are too large, or that the real one lacks, and can choose the wrong order."], "caution": "Some of these results are doubtful; see the notes after them.", "values": {"sites": {"Mg": {"Vzz_1e21_V_per_m2": -1.24, "asymmetry": 0.24, "isotope": "25Mg", "quadrupole_coupling_size_MHz": 5.98, "highest_NQR_line_MHz": 1.77}, "Fe": {"Vzz_1e21_V_per_m2": 4.07, "asymmetry": 0.51}, "Al1": {"Vzz_1e21_V_per_m2": -5.29, "asymmetry": 0.01, "Vzz_axis": "towards a neighbouring Fe", "isotope": "27Al", "quadrupole_coupling_size_MHz": 18.7, "highest_NQR_line_MHz": 5.62}, "Al2": {"Vzz_1e21_V_per_m2": 0.7, "asymmetry": 0.33, "Vzz_axis": "along a", "isotope": "27Al", "quadrupole_coupling_size_MHz": 2.47, "highest_NQR_line_MHz": 0.725}, "Al3": {"Vzz_1e21_V_per_m2": -1.15, "asymmetry": 0.75, "Vzz_axis": "at 44° to its shortest bond (to Fe)", "isotope": "27Al", "quadrupole_coupling_size_MHz": 4.08, "highest_NQR_line_MHz": 1.13}}}, "structure": {"cell": {"a": 8.218, "b": 3.367, "c": 6.94}, "sites": [["Mg", "2e", 0.25, 0, 0.4254], ["Fe", "2e", 0.25, 0, 0.8184], ["Al", "2a", 0, 0, 0], ["Al", "2f", 0.25, 0.5, 0.0764], ["Al", "4j", 0.0559, 0.5, 0.6892]], "relaxed_in": "r²SCAN", "starting_structure": "a calculated one from the Alexandria database"}, "ground_state": {"method": "r²SCAN", "program": "dft", "energy_above_hull_meV_per_atom": 57, "magnetic_order": "ferromagnetic"}, "notes_on_the_results": {"notes": ["By Löwdin's projections, Al1's p orbital along the axis of Vzz holds 0.89 electrons, and the two across it 0.66 each on average; Al2's p orbital along the axis of Vzz holds 0.72 electrons, and the two across it 0.83 each on average; Al3's p orbital along the axis of Vzz holds 0.86 electrons, and the two across it 0.81 each on average. These counts move charge from anions to cations, so they compare only between sites with like neighbours, and to about 0.03 electron. In our tests such counts followed large changes of a gradient, but not always those of about 10%.", "At Mg and Fe, a coarser mesh of k-points may change the gradient by up to a quarter, or by 0.04 × 10²¹ V/m² where it is small."]}, "run_times": {"this_property": ["r²SCAN single point with electric field gradients, 2 runs (12 atoms, spin-polarised): 26 s (480 k-points) and 71 s (980 k-points) on 16 vCPUs.", "r²SCAN single point (12 atoms, 528 k-points, spin-polarised): 27 s on 16 vCPUs (AMD EPYC).", "Together these used 33 vCPU-minutes."]}}